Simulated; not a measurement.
{"formula": "NpZn3P3", "space_group": "P6_3/mmc", "property": "band gap", "method": {"name": "HSE06, without phonons or spin–orbit coupling", "program": "dft"}, "notes": ["The run keeps the crystal's symmetry, so it could miss a gap that needs orbitals or charges to order.", "HSE06 exaggerates a metal's splitting of the spins, and can make a half-metal of one that really has no such gap, or no moments.", "The remaining notes are on the crystal's structure and ground state.", "A partly filled 5f shell has several states in r²SCAN, and a calculation can end in one that is up to 0.1 eV per atom above the lowest, with another gap and another ranking of the magnetic orders. In our tests, r²SCAN's volumes for metals with moments on uranium, plutonium or americium ran from 6% too small to 15% too large.", "The ground state's moments on neptunium are the spins alone, without the orbital moments that spin–orbit coupling brings. The real moments on neptunium, and their order, may be quite different, and in many such metals they vanish.", "DFT can miss strong correlation in the 5f bands of neptunium, so the real states at the Fermi level may be quite different.", "r²SCAN can give a metal moments that are too large, or that the real one lacks, and can choose the wrong order."], "caution": "Some of these results are doubtful; see the notes after them.", "structure": {"cell": {"a": 4, "c": 19.756}, "sites": [["Np", "2a", 0, 0, 0], ["Zn", "2c", "1/3", "2/3", 0.25], ["Zn", "4f", "1/3", "2/3", 0.6288], ["P", "2d", "1/3", "2/3", 0.75], ["P", "4f", "1/3", "2/3", 0.0859]], "relaxed_in": "r²SCAN", "starting_structure": "a guess, made by putting other elements into another crystal's structure, and relaxing or resizing it with learned potentials"}, "values": {"band_gap_eV": 0.0, "gap_of_one_spin_eV": 1.11}, "ground_state": {"method": "r²SCAN", "program": "dft", "energy_above_hull_meV_per_atom": 0, "band_gap_eV": 0.0, "band_gap_with_spin_orbit_eV": 0.0, "magnetic_order": "ferromagnetic", "kind_of_order_is_decided_in_this_method": false}, "notes_on_the_results": {"notes": ["The valence and conduction bands overlap, by at least 0.32 eV.", "It is a half-metal in HSE06: the minority spin has a gap of 1.11 eV, with the Fermi level about 0.6 eV above the gap's lower edge.", "In r²SCAN it is a half-metal too.", "The remaining notes are on the crystal's structure and ground state.", "The magnetic order is undecided, since the lowest states are too close to rank with confidence."], "on_the_method": {"known_error": "In our tests HSE06 and r²SCAN disagreed on which magnets are half-metals, as on Co₂MnSi and Co₂FeSi, and we have no test of one spin's gap against measurement."}}, "run_times": {"this_property": ["HSE06 single point with band energies (14 atoms, 98 k-points, bands at 3 k-points, spin-polarised): 5.6 min on 16 vCPUs (AMD EPYC).", "HSE06 single point with band energies (14 atoms, 98 k-points, bands at 3 k-points, spin-polarised): 4.0 min on 32 vCPUs (AMD EPYC).", "PBEsol+U single point, 4 runs (14 atoms, 16 k-points, spin-polarised): 10 to 29 s each on 4 vCPUs (AMD EPYC), summing to 69 s.", "PBEsol+U search for the lowest filling of the orbitals (14 atoms, 16 k-points, spin-polarised, light settings): 8 s on 4 vCPUs (AMD EPYC).", "Together these used 3.7 vCPU-hours."]}}